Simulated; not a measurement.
{"formula": "HfZrO4", "space_group": "P2_1", "property": "thermal expansion", "method": {"name": "the quasi-harmonic approximation to first order (Grüneisen's relation), by finite displacements in r²SCAN", "program": "The DFT code for the forces and stresses, with our own scripts for the phonons and their sums", "known_error": "In our test of r²SCAN on 31 insulators without moments, mostly simple and all bonded in three dimensions, the mean coefficient near 300 K was typically 9% from the measured one, and nine in ten were within 20%, while the seven whose axes were compared, all uniaxial, were typically 1 × 10⁻⁶/K off along an axis and 4 at worst, which a crystal that expands more may exceed."}, "notes": ["The phonons are frozen waves at 4 special wavevectors, in supercells of up to 24 atoms, with the crystal pulled and pushed by up to 0.8%.", "The modes and the stiffness are kept as at 0 K, so above 300 K a real crystal's coefficient usually rises further than these do.", "The full quasi-harmonic approximation, which lets the crystal soften as it swells and here, as a simplification, takes each frequency as a straight line in the strain, tends to overshoot in insulators.", "The listed modes are at the volume of 0 K, and their Grüneisen parameters are for pressure from all sides. A single mode's is less sure than a group's, above all at a low frequency.", "Left out are defects, melting and other changes of phase, and any anharmonicity beyond the modes' shift with strain.", "A mean coefficient is over the directions, and at one temperature unless a range is named. The bulk moduli are Reuss's bound. Those at 0 and 300 K are the static lattice's at those temperatures' volumes, so they have only the softening that comes from swelling. The modes are grouped by frequency, and their Grüneisen parameters are weighted by heat capacity. Those, the thermal pressures and any compliances are at the volume of 0 K with zero-point motion, and the mean coefficient is the thermal pressure over three times the modulus there.", "Wavevectors q are in the reciprocal axes of the conventional cell.", "The values leave out spin–orbit coupling.", "The remaining notes are on the crystal's structure and ground state.", "The gap in r²SCAN is typically 20 to 30% too narrow, by our tests."], "caution": "Some of these results are doubtful; see the notes after them.", "structure": {"cell": {"a": 5.051, "b": 5.078, "c": 5.267, "beta": 90.03}, "sites": [["Hf", "2a", 0.2324, 0, 0.032], ["Zr", "2a", 0.2341, 0.5011, 0.4687], ["O", "2a", 0.0367, 0.2498, 0.7327], ["O", "2a", 0.0386, 0.7501, 0.7709], ["O", "2a", 0.428, 0.1387, 0.3662], ["O", "2a", 0.4338, 0.6433, 0.133]], "relaxed_in": "r²SCAN", "starting_structure": "an ordered model of a disordered alloy, made by putting other elements into a structure from the Materials Project or the Crystallography Open Database and relaxing it with the learned potential PET-OMat"}, "values": {"mean_linear_expansion_at_300_K_1e-6_per_K": 6.8, "expansion_by_axis_at_300_K_1e-6_per_K": {"a": 5.4, "b": 6.6, "c": 8.5}, "principal_expansions_at_300_K_1e-6_per_K": [5.4, 6.6, 8.5], "mean_linear_expansion_by_temperature_1e-6_per_K": {"100 K": null, "200 K": 5.5, "300 K": 6.8, "400 K": 7.5, "500 K": 7.9, "700 K": 8.3, "1000 K": 8.5, "1300 K": 8.6}, "mean_linear_expansion_from_300_to_1000_K_1e-6_per_K": 8.1, "fully_quasi_harmonic_expansion_at_300_K_1e-6_per_K": 7.1, "mean_gruneisen_parameter_at_300_K": 1.53, "mean_frequency_by_third_of_the_modes_cm-1": {"lowest": 166, "middle": 362, "highest": 580}, "gruneisen_parameter_by_third_of_the_modes": {"lowest": 1.7, "middle": 1.6, "highest": 1.2}, "part_of_mean_expansion_by_third_of_the_modes_1e-6_per_K": {"lowest": 3.1, "middle": 2.4, "highest": 1.3}, "thermal_pressure_at_300_K_MPa_per_K": 4.2, "zero_point_swelling_percent_of_volume": 0.64, "volume_at_300_K_Å3_per_atom": 11.37, "density_at_300_K_g_per_cm3": 8.12, "static_bulk_modulus_GPa": 214, "bulk_modulus_at_0_K_GPa": 207, "bulk_modulus_at_300_K_GPa": 203, "heat_capacity_at_constant_pressure_at_300_K_J_per_K_mol_atoms": 19.1, "specific_heat_at_300_K_J_per_g_K": 0.343, "calculated_wavevectors": [{"at": "q = (0, 0, 1/2)", "percent_of_zone": 25.0, "modes_as_cm-1_and_gruneisen_parameter": [[84, 3.7], [88, 3.7], [119, 1.8], [127, 1.6], [132, 2.7], [159, 2.9], [182, 2.05], [183, 2.3], [186, 0.75], [215, 0.84], [226, 1.53], [234, 2.16], [259, 2.04], [267, 2.68], [273, 1.65], [288, 2.26], [339, 1.86], [344, 1.98], [378, 1.28], [382, 0.86], [395, 0.87], [397, 0.92], [421, 0.88], [429, 0.89], [460, 1.78], [476, 1.66], [478, 1.18], [490, 1.15], [573, 1.15], [582, 1.09], [620, 1.26], [624, 1.24], [664, 1.24], [675, 1.13], [715, 1.19], [716, 1.33]]}, {"at": "q = (0, 1/2, 1/2)", "percent_of_zone": 25.0, "modes_as_cm-1_and_gruneisen_parameter": [[112, 2.4], [112, 2.4], [120, 1.8], [120, 1.8], [151, 1.0], [151, 1.0], [191, 1.27], [191, 1.27], [206, 1.45], [206, 1.45], [226, 1.73], [226, 1.73], [282, 1.68], [282, 1.68], [295, 1.49], [295, 1.49], [370, 1.67], [370, 1.67], [381, 1.72], [381, 1.72], [427, 1.24], [427, 1.24], [435, 1.27], [435, 1.27], [481, 1.46], [481, 1.46], [488, 1.46], [488, 1.46], [561, 1.36], [561, 1.36], [569, 1.34], [569, 1.34], [688, 0.99], [688, 0.99], [697, 0.96], [697, 0.96]]}, {"at": "q = (1/2, 0, 1/2)", "percent_of_zone": 25.0, "modes_as_cm-1_and_gruneisen_parameter": [[96, 1.6], [98, 2.5], [127, 2.0], [131, 0.9], [131, 1.5], [147, 1.3], [182, 0.83], [197, 1.21], [217, 1.01], [230, 1.87], [232, 1.42], [244, 1.43], [250, 1.61], [253, 1.91], [297, 3.1], [304, 2.51], [338, 1.79], [344, 2.12], [374, 1.3], [382, 1.08], [411, 1.2], [416, 1.24], [444, 1.29], [451, 0.94], [458, 1.25], [463, 1.49], [475, 1.4], [487, 1.39], [564, 1.47], [568, 1.15], [572, 1.2], [576, 1.01], [661, 1.04], [661, 1.11], [734, 1.13], [738, 1.13]]}, {"at": "q = (1/2, 1/2, 1/2)", "percent_of_zone": 25.0, "modes_as_cm-1_and_gruneisen_parameter": [[104, 2.0], [104, 2.0], [120, 0.9], [120, 0.9], [129, 1.2], [129, 1.2], [142, 1.5], [142, 1.5], [239, 1.04], [239, 1.04], [255, 0.66], [255, 0.66], [292, 1.33], [292, 1.33], [309, 2.04], [309, 2.04], [372, 1.91], [372, 1.91], [380, 1.89], [380, 1.89], [453, 1.72], [453, 1.72], [466, 1.58], [466, 1.58], [487, 0.91], [487, 0.91], [501, 0.91], [501, 0.91], [528, 1.34], [528, 1.34], [536, 1.39], [536, 1.39], [684, 1.09], [684, 1.09], [690, 1.05], [690, 1.05]]}]}, "ground_state": {"method": "r²SCAN", "program": "dft", "energy_above_hull_meV_per_atom": 19, "magnetic_order": "none"}, "notes_on_the_results": {"notes": ["As a check, a set that samples the zone more coarsely (one special wavevector, in a supercell of 24 atoms) gives a mean coefficient of 7.2 × 10⁻⁶/K and a mean Grüneisen parameter of 1.62. In one direction the two sets' coefficients differ by up to 0.6 × 10⁻⁶/K. Both sets were chosen by the learned potentials PET-OMAD and PET-MAD, which give 5.8 and 7.1 × 10⁻⁶/K for the mean coefficient, on structures that the potentials relaxed and DFT didn't.", "At 100 K these wavevectors give a mean coefficient of 2.8 × 10⁻⁶/K, which may be far off and isn't counted as a result, since they stand poorly for the lowest modes.", "In the coarser set of wavevectors, the Grüneisen parameters of the groups of modes differ by up to 0.32, and their mean frequencies by up to 2%.", "No mode at these wavevectors has a negative Grüneisen parameter.", "In so low a symmetry the expansion's principal directions needn't be the cell's axes. That of the lowest coefficient lies at 2° to a, 90° to b and 88° to c, and that of the highest at 88° to a, 90° to b and 2° to c. At the rate that holds at 300 K, β changes by +0.01° for each 1000 K.", "In DFT the crystal has no imaginary mode at the wavevectors that were calculated for these numbers, near the volume that zero-point motion gives it. It is stable throughout the zone in the learned potentials PET-OMAD, PET-MAD and PET-OMat, on structures that the potentials relaxed and DFT didn't.", "A separate calculation of its harmonic spectrum, by frozen waves, found no imaginary mode at its own wavevectors."]}, "run_times": {"this_property": ["The learned potential PET-OMAD, relaxation, and quasi-harmonic phonons in supercells (12-atom unit cell): 1.9 min on 4 vCPUs (Intel Xeon).", "The learned potential PET-MAD, relaxation, and quasi-harmonic phonons in supercells (12-atom unit cell): 2.7 min on 4 vCPUs (Intel Xeon).", "The learned potential PET-OMat, relaxation, and quasi-harmonic phonons in supercells (12-atom unit cell): 1.8 min on 4 vCPUs (Intel Xeon).", "r²SCAN single point, 642 runs: from 12 s (12 atoms, 144 k-points) to 42 s (24 atoms, 40 k-points) on 4 vCPUs (AMD EPYC), summing to 5.2 h.", "r²SCAN single point, 144 runs (24 atoms, 48 k-points): 7 to 15 s each on 16 vCPUs (AMD EPYC), summing to 29 min.", "Together these used 29 vCPU-hours."]}}